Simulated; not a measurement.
{"formula": "Sc5Ti3N8", "space_group": "R-3m", "property": "surface energy and work function", "of": {"face": "(0 0 0 1)", "terminations": ["half a plane of Sc, with 4 N at 1.33 Å beneath it as cut", "half a plane of Sc, with 4 N at 1.33 Å beneath it as cut"]}, "method": {"name": "r²SCAN on a slab", "program": "dft", "known_error": "In our r²SCAN tests, work functions were 0.2 eV too low on average and up to 0.7 (37 faces of 16 crystals), and five elements' mean surface energies within 21% of measurement; compounds' are untested."}, "notes": ["The surface stress is rough: in our test on one face of a metal, it went from 0.8 to 1.9 N/m with the mesh and the thickness.", "The cut leaves half of one plane on each side, and a face that ends in a whole plane can have very different values.", "The cut breaks 36.1 Sc–N (2.19 to 2.24 Å), 33.1 Sc–Sc (3.10 Å) and 27.1 Sc–Ti (3.10 Å) bonds per nm², for the two new faces together.", "The slab's two sides end in the same planes, but their atoms may lie differently, so its energy and stress are their means, and any pair of numbers has one for each.", "The slab is bare and stoichiometric. A learned potential (PET-OMat) chose its cut and starting positions, from which r²SCAN relaxed it, with its middle held. A reconstruction may have been missed, and no other thickness was tried."], "values": {"mean_surface_energy_J_per_m2": 3.2, "work_function_eV": [3.53, 3.62], "mean_tensile_surface_stress_averaged_over_directions_N_per_m": 0.6, "outer_atoms_move_out_from_slab_middle_A": [{"Sc": -0.24}, {"Sc": -0.22}]}, "structure": {"cell": {"a": 6.193, "c": 15.229}, "sites": [["Sc", "3a", 0, 0, 0], ["Sc", "3b", 0, 0, 0.5], ["Sc", "9d", 0.5, 0, 0.5], ["Ti", "9e", 0.5, 0, 0], ["N", "6c", 0, 0, 0.2545], ["N", "18h", 0.1632, 0.8368, 0.5868]], "relaxed_in": "r²SCAN", "starting_structure": "a calculated one from the Alexandria database", "slab": {"atoms": 48, "thickness_A": 15.2, "surface_cell": {"a": 6.19, "b": 6.19, "gamma": 120.0}}}, "ground_state": {"method": "r²SCAN", "program": "dft", "energy_above_hull_meV_per_atom": 4, "magnetic_order": "none"}, "run_times": {"this_property": ["The learned potential PET-OMat, first guess at the structure, which DFT may not use (16 atoms): 8 s on 4 vCPUs (AMD EPYC).", "The learned potential PET-OMat, screening and relaxations of candidate slabs, 3 runs (at most 112 atoms): from 40 s (1 face) to 1.7 min (13 faces) on 16 vCPUs (AMD EPYC), summing to 3.2 min.", "r²SCAN relaxation in a fixed cell (48 atoms, 36 k-points, cell with vacuum, 5 steps): 46 s on 16 vCPUs (AMD EPYC).", "r²SCAN single point, 2 runs: 31 s (16 atoms, 1,215 k-points) and 58 s (48 atoms, 81 k-points, cell with vacuum) on 16 vCPUs (AMD EPYC).", "r²SCAN relaxation in a fixed cell, 2 runs (48 atoms, 36 k-points, cell with vacuum): 57 s (5 steps) and 94 s (6 steps) on 16 vCPUs (AMD EPYC).", "r²SCAN single point, 4 runs: from 20 s (16 atoms, 1,053 k-points) to 2.3 min (48 atoms, 81 k-points, cell with vacuum) on 16 vCPUs (AMD EPYC), summing to 4.7 min.", "Together these used 3.4 vCPU-hours.", "These runs were for 3 cuts of its faces together."]}}